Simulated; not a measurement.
{"formula": "NbW2Mo", "space_group": "F-43m", "property": "plasma frequency and Fermi velocity", "method": {"name": "r²SCAN", "program": "The DFT code and BoltzTraP2 26.3.1", "known_error": "In our tests on 28 metals, its plasma frequencies missed the measured ones by 13% in the median and were mostly too high, most of all in the magnets Fe and FeSn, at 1.7 and 2.6 times the measured."}, "notes": ["BoltzTraP2 interpolated the bands from 120 irreducible k-points. The sums over the Fermi surface are at 300 K, without spin–orbit coupling. The plasma frequency is Drude's, unscreened. All electrons are taken to have one mean free path λ, which isn't calculated. Correlations that make electrons heavier are left out."], "structure": {"cell": {"a": 6.382}, "sites": [["Nb", "4a", 0, 0, 0], ["W", "4b", 0.5, 0.5, 0.5], ["W", "4c", 0.25, 0.25, 0.25], ["Mo", "4d", 0.75, 0.75, 0.75]], "relaxed_in": "r²SCAN", "starting_structure": "a calculated one from the Open Quantum Materials Database"}, "values": {"plasma_frequency_eV": 7.0, "rms_fermi_velocity_1e5_m_per_s": 8.05, "resistivity_times_mean_free_path_1e-16_ohm_m2": 8.92}, "ground_state": {"method": "r²SCAN", "program": "dft", "energy_above_hull_meV_per_atom": 2, "magnetic_order": "none"}, "notes_on_the_results": {"notes": ["On their own k-mesh, these sums have 0.47 states per eV and atom at the Fermi level."]}, "run_times": {"this_property": ["r²SCAN single point with band energies, 3 runs (4 atoms, 9×9×9 k-mesh): from 7 s (bands at 47 k-points) to 17 s (bands at 320 k-points) on 4 vCPUs (AMD EPYC), summing to 33 s.", "BoltzTraP2, band interpolation and Boltzmann transport, 2 runs (4 atoms, 5 bands): 12 s (47 irreducible k-points) and 13 s (120 irreducible k-points) on 4 vCPUs (AMD EPYC).", "Together these used 3.9 vCPU-minutes."]}}